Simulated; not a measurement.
{"series": "Adatoms on Cu(100) with Ni in a quarter of its top layer", "what_changes": "the adatom", "about": "These values are gathered from the members' own records, and the series may have further members that aren't given here. A pair of members is compared in the methods that have both. The methods disagree on it if two put it in opposite orders, each by more than any stated margin, and it's otherwise too close to tell if one is within that margin. Signs are counted likewise. A percentage is null where the mean size is within the margin. Agreement between methods doesn't show that they're right.", "quantities": [{"quantity": "barrier for hopping, in the easiest direction, in eV", "methods_and_checks": ["Plane-wave PAW in the DFT code. Sites and paths were searched on a learned potential that was corrected to each member's first method, and were converged in every semilocal one, while any hybrid's values are single points. A barrier for hopping is the highest saddle on the lowest route that was found from the adatom's lowest site to a copy of it, less that site's energy. On flat faces, mostly of metals, r²SCAN+rVV10's barriers have a median error of 26% against 87 measurements, which misses our mark of 20%. No strained, capped, alloyed or partly covered metal was among them."], "members": [{"member": "Co", "r²SCAN+rVV10": 0.828, "PBEsol": 1.032, "RPBE": 0.8}, {"member": "Cu", "r²SCAN+rVV10": 0.733, "PBEsol": 0.739, "RPBE": 0.621}, {"member": "Mo", "note": "Its own record lists a doubt.", "r²SCAN+rVV10": 0.712, "PBEsol": 1.037, "RPBE": 0.777}, {"member": "Ru", "r²SCAN+rVV10": 1.176, "PBEsol": 1.301, "RPBE": 1.16}, {"member": "W", "note": "Its own record lists a doubt.", "r²SCAN+rVV10": 1.253, "PBEsol": 1.422, "RPBE": 1.25}], "agreement": {"margin": 0.02, "all methods": {"on_each_member's_sign": {"agree": 5, "disagree": 0}, "on_each_pair's_order": {"agree": 8, "disagree": 1, "too_close_to_tell": 1}}, "PBEsol against r²SCAN+rVV10": {"on_each_member's_sign": {"agree": 5, "disagree": 0}, "on_each_pair's_order": {"agree": 8, "disagree": 1, "too_close_to_tell": 1}, "mean_difference": 0.166, "mean_absolute_difference_as_percent_of_the_mean_size": 17.6, "mean_absolute_difference_in_changes_between_members_as_percent_of_their_mean_size": 47.0}, "RPBE against r²SCAN+rVV10": {"on_each_member's_sign": {"agree": 5, "disagree": 0}, "on_each_pair's_order": {"agree": 9, "disagree": 1}, "mean_difference": -0.0188, "mean_absolute_difference_as_percent_of_the_mean_size": 4.8, "mean_absolute_difference_in_changes_between_members_as_percent_of_their_mean_size": 24.9}}}, {"quantity": "barrier for exchange with a surface atom, in eV", "methods_and_checks": ["Plane-wave PAW in the DFT code. Sites and paths were searched on a learned potential that was corrected to each member's first method, and were converged in every semilocal one, while any hybrid's values are single points. In an exchange the adatom takes a surface atom's place, and that atom becomes the adatom. On flat faces, mostly of metals, r²SCAN+rVV10's barriers have a median error of 26% against 87 measurements, which misses our mark of 20%. No strained, capped, alloyed or partly covered metal was among them."], "members": [{"member": "Co", "r²SCAN+rVV10": 0.937, "PBEsol": 0.868, "RPBE": 0.744}, {"member": "Cu", "r²SCAN+rVV10": 0.872, "PBEsol": 0.872, "RPBE": 0.746}, {"member": "Ru", "r²SCAN+rVV10": 0.863, "PBEsol": 0.689, "RPBE": 0.628}], "agreement": {"margin": 0.02, "all methods": {"on_each_member's_sign": {"agree": 3, "disagree": 0}, "on_each_pair's_order": {"agree": 1, "disagree": 0, "too_close_to_tell": 2}}, "PBEsol against r²SCAN+rVV10": {"on_each_member's_sign": {"agree": 3, "disagree": 0}, "on_each_pair's_order": {"agree": 1, "disagree": 0, "too_close_to_tell": 2}, "mean_difference": -0.081, "mean_absolute_difference_as_percent_of_the_mean_size": 9.1, "mean_absolute_difference_in_changes_between_members_as_percent_of_their_mean_size": 235.1}, "RPBE against r²SCAN+rVV10": {"on_each_member's_sign": {"agree": 3, "disagree": 0}, "on_each_pair's_order": {"agree": 1, "disagree": 0, "too_close_to_tell": 2}, "mean_difference": -0.185, "mean_absolute_difference_as_percent_of_the_mean_size": 20.7, "mean_absolute_difference_in_changes_between_members_as_percent_of_their_mean_size": 147.3}}}, {"quantity": "adsorption energy, in eV", "methods_and_checks": ["Plane-wave PAW in the DFT code. Sites and paths were searched on a learned potential that was corrected to each member's first method, and were converged in every semilocal one, while any hybrid's values are single points. An adsorption energy is from the clean slab and the free atom, and is negative where the atom binds. Against 26 measured adsorption energies of metal atoms, nearly all on metals, r²SCAN+rVV10's median error is 26% (0.53 eV; always guessing the measured median gives 15%), and it binds too strongly in 21. That misses our mark of 10%."], "members": [{"member": "Co", "r²SCAN+rVV10": -3.648, "PBEsol": -3.998, "RPBE": -2.869}, {"member": "Cu", "r²SCAN+rVV10": -3.557, "PBEsol": -3.502, "RPBE": -2.628}, {"member": "Mo", "note": "Its own record lists a doubt.", "r²SCAN+rVV10": -3.014, "PBEsol": -3.674, "RPBE": -2.556}, {"member": "Ru", "r²SCAN+rVV10": -4.302, "PBEsol": -4.901, "RPBE": -3.569}, {"member": "W", "note": "Its own record lists a doubt.", "r²SCAN+rVV10": -4.15, "PBEsol": -4.911, "RPBE": -3.598}], "agreement": {"margin": 0.02, "all methods": {"on_each_member's_sign": {"agree": 5, "disagree": 0}, "on_each_pair's_order": {"agree": 8, "disagree": 2}}, "PBEsol against r²SCAN+rVV10": {"on_each_member's_sign": {"agree": 5, "disagree": 0}, "on_each_pair's_order": {"agree": 8, "disagree": 1, "too_close_to_tell": 1}, "mean_difference": -0.463, "mean_absolute_difference_as_percent_of_the_mean_size": 13.0, "mean_absolute_difference_in_changes_between_members_as_percent_of_their_mean_size": 61.3}, "RPBE against r²SCAN+rVV10": {"on_each_member's_sign": {"agree": 5, "disagree": 0}, "on_each_pair's_order": {"agree": 9, "disagree": 1}, "mean_difference": 0.69, "mean_absolute_difference_as_percent_of_the_mean_size": 18.5, "mean_absolute_difference_in_changes_between_members_as_percent_of_their_mean_size": 36.9}}}]}